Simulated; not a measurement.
{"fragment": "CH3CH2O", "formula": "C2H5O", "covered_by": "(Cp)*, 4 in the cell, or 2.3 a nm²", "abbreviations": {"Cp": "cyclopentadienyl, C5H5"}, "face": "Mo(110)", "about": "Part of a network of reactions for the thermal atomic layer deposition of Mo on itself. The slab was cut from the crystal at rev-vdW-DF2's lattice (a = 3.149 Å), and is 6.7 Å thick, with its lowest 50% of atoms held. In rev-vdW-DF2's tests of this slab with Cl, CO and an adatom, a finer k-mesh than the energies' moved an energy of adsorption by up to 0.03 eV (1.5%), a wider cell (where the site was the same) by 0.02 eV (0.8%), and more held layers by 0.02 eV (0.9%), where the percentages are of those energies' mean size. ", "method": "Plane-wave PAW DFT in our DFT code. rev-vdW-DF2 made the structures and vibrations, from starts that learned potentials proposed, and r²SCAN+rVV10, optB88-vdW and RPBE are single points on those structures. optB88-vdW is close kin to rev-vdW-DF2, so their agreement shows little. RPBE has no dispersion, so it binds large fragments too weakly, to the slab and to each other. A star marks what is adsorbed. Energies are electronic, with no zero-point energy unless they say so. PET-MAD ran with D3 dispersion. The slab is Mo100, with its lowest 50 atoms held, in a cell of 1.75 nm² by 25 Å, with a dipole correction. Its k-mesh is 2×2 shifted for structures and 3×3 for energies, which are extrapolated from a Gaussian smearing of 0.2 eV. Each energy had a search for lower electronic states. rev-vdW-DF2's also tested for a magnet, and the other methods have spin only where it found one. In a bond or a structure the slab's atoms are marked (s) and the layer's (l), and z is from the slab's highest atom under the layer alone. Atoms count as bonded within 1.22 times the sum of their covalent radii plus 0.1 Å, and hollows of different stacking aren't told apart. Wavenumbers are with the slab held still, so by the reduced mass the stretch of a bond to one of its atoms is too low, by up to about half where that atom is much the lighter. The layer is held still too, so the stretch of a heavy atom's bond to one of its light atoms can be several times too low. The layer's copies are spectators, and whatever the equation names is added to them. Every structure has that same count, which stay whole on the slab but are arranged anew, and its energy is taken against the layer alone, as its own search arranged it, which needn't be the lowest way. What is added can squeeze the spectators into the rest of a small cell, which can cost more than on a wide face at this coverage. Only a metal atom that is added, bare or in a complex, may bond to spectators, and not if one of its ligands is their like. Any other bond to one counts as another species, and so as another step. Whether such a layer would form, or last at a process's temperature, isn't tested here.", "the_layer_alone_in_rev-vdW-DF2": {"copies_by_their_bonds": {"C to 1 Mo; C to 2 Mo (×4)": 4}}, "known_errors": ["Against 9 binding energies of H, O and small molecules on Ru, Rh and Ir, derived from measurements, the mean absolute error was 0.33 eV (29% of the mean size) in rev-vdW-DF2, 0.49 (43%) in r²SCAN+rVV10, 0.33 (29%) in optB88-vdW and 0.29 (25%) in RPBE. In rev-vdW-DF2, all of them were too strong. RPBE's error is mostly that of NH₃ and two alkanes, which it binds too weakly or not at all. In rev-vdW-DF2, 7 differences between them of over 0.2 eV (0.61 on average) were 25% off, and 100% had the right sign. So rev-vdW-DF2 missed our pass mark (0.2 eV and 25%, with differences under 50% off and 85% right in sign). Trends between faces are barely tested. No measured case had a halogen, a precursor or a large ligand, or was on Mo or a compound.", "That check is of clean faces. Among spectators only two values were checked, water's binding among O on Ru and CO's barrier to burning among O on Rh (with 0.44 of a layer, against the measured 0.5), and the mean absolute error was 0.18 eV (20% of the mean size) in rev-vdW-DF2, 0.33 (37%) in r²SCAN+rVV10, 0.18 (21%) in optB88-vdW and 0.27 (30%) in RPBE. These are too few for a pass.", "A lower arrangement may exist. A fragment that is no step's reactant has seldom had such a start.", "Of 161 random states and tops on covered faces, a search twice as long from another seed found one lower by over 0.1 eV for 29 (18%), by 1.12 eV at most, and only a higher one for 25. It found one for 1 of the 2 that had none.", "In 14 random cases with no spin in the narrower cells, VASP's r²SCAN+rVV10 gave the saddles' heights over their two ends within 0.008 eV of this program's on average (1.0% of their mean size), and 0.04 eV at worst."], "search": "The learned potential PET-MAD relaxed 73 starts, and then 32 changes to the lowest. Some were set aside, as it broke up (2 starts); it bonded to a spectator (1 start). Another learned potential relaxed the lowest again. DFT relaxed 4 of the proposed structures.", "reaction": "2 CH4(g) + H2O(g) → CH3CH2O* + 2.5 H2(g)", "its_energy_eV": {"covered": {"rev-vdW-DF2": 0.0, "r²SCAN+rVV10": 0.07, "optB88-vdW": -0.14, "RPBE": 1.44, "range": "1.58 eV, 383% of their mean size (0.21 eV without RPBE)", "signs": "differ"}, "clean": {"rev-vdW-DF2": -0.16, "r²SCAN+rVV10": -0.14, "optB88-vdW": -0.27, "RPBE": 0.97}}, "rise_from_the_clean_face_eV": {"rev-vdW-DF2": 0.16, "r²SCAN+rVV10": 0.21, "optB88-vdW": 0.13, "RPBE": 0.47, "range": "0.34 eV, 140% of their mean size (0.08 eV without RPBE)", "signs": "agree"}, "in_rev-vdW-DF2": {"bonded": "O to 3 Mo", "bonded_on_the_clean_face": "O to 3 Mo", "bonds_to_the_slab_Å": {"O8–Mo(s)": [2.15, 2.24, 2.24]}, "own_bonds_Å": {"C1–H2": 1.1, "C1–H3": 1.1, "C1–H4": 1.1, "C1–C5": 1.51, "C5–H6": 1.1, "C5–H7": 1.1, "C5–O8": 1.44}, "bader_charge_e": -0.65, "bader_charges_e": {"C1": 0.02, "H2": 0.01, "H3": 0.0, "H4": -0.0, "C5": 0.47, "H6": 0.0, "H7": 0.01, "O8": -1.15}, "work_function_eV": {"the_layer_alone": 3.47, "with_it": 3.38}, "wavenumbers_cm-1": "62 84 130 188 220 283 336 472 781 850 998 1069 1124 1252 1329 1348 1415 1426 1447 2916 2925 2954 2994 3005", "to_the_nearest_spectators_Å": ["H7–H(l) 2.26", "H6–H(l) 2.30", "H4–H(l) 2.36"], "structure_Å": "C1 0.00 0.00 3.37; H2 -0.05 0.00 4.47; H3 0.70 -0.78 3.04; H4 0.39 0.97 3.02; C5 -1.38 -0.25 2.79; H6 -2.10 0.51 3.14; H7 -1.76 -1.24 3.10; O8 -1.37 -0.21 1.35; Mo(s) -2.90 -1.00 -0.09; Mo(s) -0.08 -1.14 -0.09; Mo(s) -1.11 1.47 -0.11; H(l) -1.24 -3.40 2.69; H(l) -3.35 2.33 2.49; H(l) 0.11 3.29 2.68"}, "notes": ["Some of the clean face's values are from a cell of another width."], "run_times": ["a search for a fragment's layers with the learned potential PET-MAD (190 atoms): 2,971 s on 16 vCPUs (AMD EPYC).", "anneals by molecular dynamics, and relaxations with a learned potential, and not DFT (140 atoms): 164 s on one shared H100.", "relaxations with a learned potential, and not DFT, 2 runs (140 to 148 atoms): 1 to 2 s each on one shared H100.", "rev-vdW-DF2 relaxation of a slab in our DFT code, 8 runs (140 to 148 atoms): 162 to 1,364 s each on 16 vCPUs (AMD EPYC, Intel Xeon).", "rev-vdW-DF2 single point on a slab in our DFT code, with a search for lower electronic states, 3 runs (140 to 148 atoms): 88 to 953 s each on 16 vCPUs (AMD EPYC).", "a search for a fragment's poses with the learned potential PET-MAD (108 atoms): 529 s on 16 vCPUs (AMD EPYC).", "a search for a fragment's poses among spectators with the learned potential PET-MAD (148 atoms): 1,317 s on 16 vCPUs (AMD EPYC).", "r²SCAN+rVV10 single point on a slab in our DFT code, with a search for lower electronic states, 2 runs (140 to 148 atoms): 330 to 331 s each on 16 vCPUs (AMD EPYC).", "optB88-vdW single point on a slab in our DFT code, with a search for lower electronic states, 2 runs (140 to 148 atoms): 108 to 140 s each on 16 vCPUs (AMD EPYC).", "RPBE single point on a slab in our DFT code, with a search for lower electronic states, 2 runs (140 to 148 atoms): 78 to 211 s each on 16 vCPUs (AMD EPYC, Intel Xeon).", "rev-vdW-DF2 force constants of an adsorbate by finite differences in our DFT code, 2 runs (148 atoms): 1,806 to 2,117 s each on 16 vCPUs (Intel Xeon)."]}